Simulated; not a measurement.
{"formula": "TaNiPdPt", "space_group": "I-4m2", "property": "electric field gradients and quadrupole couplings", "method": {"name": "r²SCAN", "program": "our DFT code", "known_error": "These runs use's own PAW data, which differ from the ground state's."}, "notes": ["The gradients are for atoms at rest. Vzz is the tensor's principal value of largest size. A coupling is the size of eQVzz/h, for the isotope's tabulated quadrupole moment Q (Stone, IAEA, INDC(NDS)-0833, 2021).", "Spin–orbit coupling is left out, which can move the gradients at and beside Ta and Pt. In our tests it moved some heavy elements' by next to nothing, and Bi's in Bi₂Se₃ by over half.", "We haven't compared a gradient at Pt with measurement, so the known error doesn't cover it."], "caution": "Some of these results are doubtful; see the notes after them.", "structure": {"cell": {"a": 3.835, "c": 7.799}, "sites": [["Ta", "2a", 0, 0, 0], ["Ni", "2b", 0, 0, 0.5], ["Pd", "2c", 0, 0.5, 0.25], ["Pt", "2d", 0, 0.5, 0.75]], "relaxed_in": "r²SCAN", "starting_structure": "a calculated one from the Alexandria database"}, "values": {"sites": {"Ta": {"Vzz_1e21_V_per_m2": -7.29, "asymmetry": 0.0, "isotope": "181Ta", "quadrupole_coupling_size_MHz": 559, "highest_NQR_line_MHz": 120}, "Ni": {"Vzz_1e21_V_per_m2": -5.77, "asymmetry": 0.0, "isotope": "61Ni", "quadrupole_coupling_size_MHz": 22.6, "highest_NQR_line_MHz": 11.3}, "Pd": {"Vzz_1e21_V_per_m2": 2.0, "asymmetry": 0.0, "isotope": "105Pd", "quadrupole_coupling_size_MHz": 31.8, "highest_NQR_line_MHz": 9.55}, "Pt": {"Vzz_1e21_V_per_m2": -1.27, "asymmetry": 0.0, "Vzz_axis": "along c"}}}, "ground_state": {"method": "r²SCAN", "program": "our DFT code", "energy_above_hull_meV_per_atom": 26, "magnetic_order": "none"}, "notes_on_the_results": {"notes": ["By Löwdin's projections in our DFT code, Pt's d orbitals hold 8.90 electrons, and dxy + dx²−y² − (dxz + dyz)/2 − dz² is +0.06, with z along the axis of Vzz. These counts move charge from anions to cations, so they compare only between sites with like neighbours, and to about 0.03 electron. A positive imbalance makes Vzz more positive, but uneven p orbitals, which aren't counted, often outweigh it.", "The gradient at Pd and Pt is what is left of large parts that cancel. In our repeats of gradients over 0.3 × 10²¹ V/m² that passed our other checks, our DFT code's and VASP's sizes differed by over a quarter at 3 of 36 sites of Pd.", "The gradient at Ni is less sure than the known error says. In our repeats of gradients over 0.3 × 10²¹ V/m² that passed our other checks, our DFT code's and VASP's sizes differed by over a quarter at 17 of 48 sites of Ni, against 4% of the sites of most other elements.", "At Ta, Ni and Pd, a coarser mesh of k-points may change the gradient by up to a quarter, or by 0.04 × 10²¹ V/m² where it is small."]}, "run_times": {"this_property": ["Our DFT code, r²SCAN single point with electric field gradients (4 atoms, 18,000 k-points): 4.2 min on 4 vCPUs (Intel Xeon).", "Our DFT code, r²SCAN single point with electric field gradients on a coarser k-mesh as a check (4 atoms, 6,615 k-points): 61 s on 4 vCPUs (Intel Xeon).", "Our DFT code, r²SCAN single point (4 atoms, 3,456 k-points): 30 s on 4 vCPUs (AMD EPYC).", "Together these used 23 vCPU-minutes."]}}